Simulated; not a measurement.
{"formula": "Au14InAl", "space_group": "Amm2", "property": "electric field gradients and quadrupole couplings", "method": {"name": "r²SCAN", "program": "dft", "known_error": "These runs use's own PAW data, which differ from the ground state's."}, "notes": ["The gradients are for atoms at rest. Vzz is the tensor's principal value of largest size. A coupling is the size of eQVzz/h, for the isotope's tabulated quadrupole moment Q (Stone, IAEA, INDC(NDS)-0833, 2021). A site's number counts its element's sites in the structure's order.", "Spin–orbit coupling is left out, which can move the gradients at and beside Au and In. In our tests it moved some heavy elements' by next to nothing, and Bi's in Bi₂Se₃ by over half."], "caution": "Some of these results are doubtful; see the notes after them.", "values": {"sites": {"Au1": {"Vzz_1e21_V_per_m2": 3.96, "asymmetry": 0.44, "Vzz_axis": "along b", "isotope": "197Au", "quadrupole_coupling_size_MHz": 52.3, "highest_NQR_line_MHz": 27.0}, "Au2": {"Vzz_1e21_V_per_m2": -9.3, "asymmetry": 0.24, "Vzz_axis": "along c", "isotope": "197Au", "quadrupole_coupling_size_MHz": 123, "highest_NQR_line_MHz": 62.1}, "Au3": {"Vzz_1e21_V_per_m2": -3.59, "asymmetry": 0.78, "Vzz_axis": "at 46° to its shortest bond (to Au)", "isotope": "197Au", "quadrupole_coupling_size_MHz": 47.5, "highest_NQR_line_MHz": 26.0}, "Au4": {"Vzz_1e21_V_per_m2": 3.3, "asymmetry": 0.33, "Vzz_axis": "at 71° to its shortest bond (to Al)", "isotope": "197Au", "quadrupole_coupling_size_MHz": 43.7, "highest_NQR_line_MHz": 22.2}, "Au5": {"Vzz_1e21_V_per_m2": -3.6, "asymmetry": 0.59, "Vzz_axis": "at 40° to its shortest bond (to Au)", "isotope": "197Au", "quadrupole_coupling_size_MHz": 47.6, "highest_NQR_line_MHz": 25.1}, "Au6": {"Vzz_1e21_V_per_m2": -9.87, "asymmetry": 0.35, "Vzz_axis": "along a", "isotope": "197Au", "quadrupole_coupling_size_MHz": 131, "highest_NQR_line_MHz": 66.6}, "Au7": {"Vzz_1e21_V_per_m2": -8.63, "asymmetry": 0.58, "Vzz_axis": "at 90° to its shortest bond (to Al)", "isotope": "197Au", "quadrupole_coupling_size_MHz": 114, "highest_NQR_line_MHz": 60.2}, "In": {"Vzz_1e21_V_per_m2": -0.79, "asymmetry": 0.78, "isotope": "115In", "quadrupole_coupling_size_MHz": 14.8, "highest_NQR_line_MHz": 2.33}, "Al": {"Vzz_1e21_V_per_m2": -1.31, "asymmetry": 0.96, "isotope": "27Al", "quadrupole_coupling_size_MHz": 4.63, "highest_NQR_line_MHz": 1.23}}}, "structure": {"cell": {"a": 8.659, "b": 7.469, "c": 8.727}, "sites": [["Au", "2a", 0, 0, 0], ["Au", "2a", 0, 0, 0.4882], ["Au", "4c", 0.2295, 0, 0.2466], ["Au", "4c", 0.2616, 0, 0.7187], ["Au", "4d", 0, 0.2324, 0.743], ["Au", "4e", 0.5, 0.213, 0.2129], ["Au", "8f", 0.2649, 0.2282, 0.979], ["In", "2b", 0.5, 0, 0.4846], ["Al", "2b", 0.5, 0, 0.9346]], "relaxed_in": "r²SCAN", "starting_structure": "a calculated one from the Alexandria database"}, "ground_state": {"method": "r²SCAN", "program": "dft", "energy_above_hull_meV_per_atom": 31, "magnetic_order": "none"}, "notes_on_the_results": {"notes": ["At Au1, a coarser mesh of k-points changes the gradient by 7%.", "At Au3, a coarser mesh of k-points changes the gradient by 9%.", "By Löwdin's projections in the DFT code, Au2's d orbitals hold 9.79 electrons, and dxy + dx²−y² − (dxz + dyz)/2 − dz² is +0.02, with z along the axis of Vzz; Au6's d orbitals hold 9.71 electrons, and dxy + dx²−y² − (dxz + dyz)/2 − dz² is −0.04, with z along the axis of Vzz; Au7's d orbitals hold 9.73 electrons, and dxy + dx²−y² − (dxz + dyz)/2 − dz² is −0.03, with z along the axis of Vzz. These counts move charge from anions to cations, so they compare only between sites with like neighbours, and to about 0.03 electron. A positive imbalance makes Vzz more positive, but uneven p orbitals, which aren't counted, often outweigh it.", "The gradient at Au1, Au2, Au3, Au4, Au5, Au6 and Au7 is less sure than the known error says. Those of linear gold(I) were 11 to 38% too small, and those of square-planar gold(III) up to 1.9 mm/s off, most of all where the measured one is near zero.", "At In and Al, a coarser mesh of k-points may change the gradient by up to a quarter, or by 0.04 × 10²¹ V/m² where it is small.", "Where the asymmetry is near 1, Vzz's sign and axis say little.", "The remaining notes are on the crystal's structure and ground state.", "The crystal's relaxation moved far from the starting structure.", "Started from a learned potential's guess instead, DFT relaxes the crystal into another form, with space group P4/mmm and 17.56 Å³ per atom, which is 5 meV per atom lower, and which the energy above the hull doesn't count."]}, "run_times": {"this_property": ["r²SCAN single point with electric field gradients (16 atoms, 648 k-points): 4.1 min on 4 vCPUs (Intel Xeon).", "r²SCAN single point with electric field gradients on a coarser k-mesh as a check (16 atoms, 360 k-points): 76 s on 4 vCPUs (Intel Xeon).", "r²SCAN single point (16 atoms, 810 k-points): 92 s on 16 vCPUs (Intel Xeon).", "Together these used 46 vCPU-minutes."]}}